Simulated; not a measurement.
{"formula": "TlAcI4", "space_group": "C2/m", "property": "refractive index and optical absorption", "method": {"name": "r²SCAN+rVV10 by independent particles, moved to HSE06's gap, without excitons, local fields, phonons or spin–orbit coupling", "program": "dft", "known_error": "In our tests on 54 crystals with direct gaps over 1.2 eV, it missed the refractive index measured below the gap by 3% on average, while Abbe numbers were about a quarter too high, and absorption near the edge was often only half the measured."}, "notes": ["Local fields would lower the index and the absorption most for light polarised perpendicular to its layers. In our tests on four layered semiconductors, that index less the one within the layers was 0.2 to 0.6 too high, so a large birefringence may be half the real one, and a small one many times too small or of the wrong sign. If p, d or f levels of Tl and I form a band edge, spin–orbit coupling mixes them, which can brighten a weak or forbidden transition, though not one that parity forbids, and can shrink the spread between polarisations.", "The onsets share the error of HSE06's gap. In our tests on 150 semiconductors to which it gave 1 to 4 eV, HSE06 missed the measured gap by 0.3 eV on average, and was up to about 1 eV too narrow in ionic ones.", "In our tests on five halides of Tl or Pb, HSE06's gap with the coupling was 0.4 to 1.0 eV narrower than the measured one.", "Coordinates of k are in the reciprocal axes of the conventional cell.", "The remaining notes are on the crystal's structure and ground state.", "Without spin–orbit coupling, the gap in r²SCAN+rVV10 of a halide of Tl or Pb is typically about 10% too narrow.", "With spin–orbit coupling a gap in r²SCAN+rVV10 is usually too narrow, so it needn't be nearer the real one than the gap without."], "caution": "Some of these results are doubtful; see the notes after them.", "values": {"refractive_index_at_long_wavelengths": 2.07, "electronic_permittivity": 4.27, "refractive_index_at_589_nm": 2.16, "refractive_index_at_589_nm_by_polarisation": {"perpendicular to the bc plane": 2.1, "along b": 2.16, "along c": 2.21}, "birefringence_at_long_wavelengths": 0.085, "birefringence_at_589_nm": 0.105, "abbe_number": 16, "onset_of_direct_absorption_at_1_per_μm_eV": 4.05, "onset_above_band_gap_eV": 0.98, "onset_of_direct_absorption_at_10_per_μm_eV": 4.35, "direct_absorption_at_589_nm_per_μm": 0, "efficiency_of_an_ideal_solar_cell_0.5_μm_thick_by_direct_absorption_percent": 1.0}, "structure": {"cell": {"a": 13.89, "b": 4.886, "c": 8.687, "beta": 102.42}, "sites": [["Tl", "2a", 0, 0, 0], ["Ac", "2d", 0, 0.5, 0.5], ["I", "4i", 0.132, 0, 0.3923], ["I", "4i", 0.3669, 0, 0.1477]], "relaxed_in": "r²SCAN+rVV10", "starting_structure": "a calculated one from the Alexandria database"}, "ground_state": {"method": "r²SCAN+rVV10", "program": "dft", "energy_above_hull_meV_per_atom": 94, "magnetic_order": "none"}, "notes_on_the_results": {"notes": ["Every transition is moved up by 0.43 eV, which makes the least direct gap 3.25 eV, as in HSE06. The band gap in HSE06 is 3.07 eV, and without phonons nothing is absorbed between the two.", "The transition across r²SCAN+rVV10's least direct gap, at the zone-boundary point k = (1, 0, −0.5), is weak: its Kane energy 2|p|²/m is 0.20 eV, as a mean over polarisations. The first transition at that point whose mean Kane energy is 1 eV or more lies 1.49 eV higher.", "Direct absorption that is under 1 per μm, but can still matter in a thick piece, begins at the least direct gap of 3.25 eV.", "Some polarisation reaches 1 per μm at 3.34 eV, and at 4.20 eV all of them do, a spread of 0.86 eV. The first polarisation lies at 18° from a and the last at 44° from a, 62° apart. In between, the strongest absorption falls back to 1.9 per μm, at 3.90 eV.", "Up to 10 eV, the mean ε₂, smoothed by 0.1 eV, has peaks of 8.6 at 5.7 eV and 6.3 at 7.3 eV.", "Sunlight (AM1.5G) offers 1.5 mA/cm² above the band gap of 3.07 eV, of which a film 500 nm thick on a mirror, with no reflection at its front, absorbs 0.4 by direct transitions. With only the radiative loss of a perfect absorber with that gap, a film's efficiency would be 1.0%.", "Spin–orbit coupling, which is left out, narrows the least direct gap by 0.15 eV, and may move the onsets by as much."]}, "run_times": {"this_property": ["HSE06 single point with band energies (6 atoms, 36 k-points, bands at 3 k-points): 29 s on 16 vCPUs (Intel Xeon).", "r²SCAN+rVV10 single point with independent-particle optics, 2 runs (6 atoms, 72 k-points): 57 s (1 k-point for the optics, 30 empty bands) and 12 min (60 empty bands, k·p interpolation between the k-points) on 4 vCPUs (Intel Xeon).", "Together these used 59 vCPU-minutes."]}}